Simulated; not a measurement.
{"formula": "CuSi", "space_group": "Pnma", "property": "orbital make-up of the electronic states", "method": {"name": "r²SCAN, with Löwdin's projections of the states", "program": "our DFT code", "known_error": "In our tests on 61 crystals, our DFT code and VASP agreed within 0.05 eV on a centre and 1 point on a share nine times in ten, but another choice of orbitals often changes a share by 10 to 60% of itself, and typically moves a centre by 0.1 eV, or by 0.3 for an early metal's d and 0.7 for a metal's p."}, "notes": ["Our DFT code projects the states on free atoms' orbitals, made orthogonal by Löwdin's method, and our own script averages over energy, so counts and shares are approximate.", "A shell's centre is the mean energy of the middle 80% of its filled states, over all its element's atoms, and its marks are the means around their 10% and 90% points. Its count includes its share of the bonds, so a formally empty shell has one too.", "Energies are from the Fermi level, and states are counted down to −12 eV, or −17 for Si 3p. A shell may have gaps between its marks, so its centre is a mean and needn't be a level. Weight in a distant band can pull a mark far out, and the centre too.", "Densities of states are of both spins, and are converged to about 5%, except beside narrow peaks and in dips. Those at the Fermi level are averaged over about 0.1 eV, so beside a steep edge they take in its tail.", "The rest of the states lies in shells that aren't named, such as most elements' outer s, or in no orbital, as between the atoms. Most metals' empty p shells aren't projected on, so their neighbours' counts and shares take in part of that weight."], "values": {"filled_shells": {"Cu 3d": {"electrons_per_atom": 9.7, "centre_eV": -3.81, "lower_mark_eV": -5.2, "upper_mark_eV": -2.5}, "Si 3p": {"electrons_per_atom": 3.1, "centre_eV": -4.52, "lower_mark_eV": -9.1, "upper_mark_eV": -1.0}}, "states_at_the_fermi_level_per_eV_per_atom": 0.13, "mean_states_per_eV_per_atom_in_ranges_from_the_fermi_level": {"−1.5 to 0 eV": 0.34, "−0.3 to 0 eV": 0.16, "0 to 0.3 eV": 0.093, "0 to 1.5 eV": 0.2}, "shares_at_the_fermi_level_percent": {"Si 3p": 49, "Cu 3d": 20, "the rest": 31}, "states_at_the_fermi_level_per_eV_per_atom_of_its_element": {"Cu 3d": 0.053, "Si 3p": 0.13}}, "structure": {"cell": {"a": 8.791, "b": 4.21, "c": 5.857}, "sites": [["Cu", "4c", 0.0196, 0.25, 0.1354], ["Cu", "4c", 0.0575, 0.25, 0.609], ["Si", "4c", 0.3049, 0.25, 0.072], ["Si", "4c", 0.3279, 0.25, 0.667]], "relaxed_in": "r²SCAN", "starting_structure": "a calculated one from the Alexandria database"}, "ground_state": {"method": "r²SCAN", "program": "our DFT code", "energy_above_hull_meV_per_atom": 127, "magnetic_order": "none"}, "notes_on_the_results": {"notes": ["Within 1.5 eV of the Fermi level the density of states, per eV and atom and averaged over about 0.1 eV, is highest (0.47) at −1.30 eV. Within 1.5 eV of the Fermi level it is lowest (0.085) at +0.10 eV."]}, "run_times": {"this_property": ["Our DFT code, r²SCAN single point with density of states (16 atoms, 216 k-points, 1,408-point k-mesh for the density of states): 44 s on 16 vCPUs (Intel Xeon)."]}}